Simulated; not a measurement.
{"formula": "K4(H3PO4)(HSO4)2(SO4)", "space_group": "P1", "property": "spin–orbit splittings at the band edges", "method": {"name": "r²SCAN with spin–orbit coupling", "program": "dft", "known_error": "In our tests on 11 semiconductors with no atom heavier than tellurium, r²SCAN's split-off energies were typically 5% under the measured ones (in Carrier and Wei, arXiv:cond-mat/0403409), while its gaps are usually too narrow, and its spin splittings have had only one test against measurement (Sakano et al., arXiv:1205.3005)."}, "notes": ["The bands, and so the gap, were made self-consistent with spin–orbit coupling, with no atom moved.", "Coordinates of k are in the reciprocal axes of the conventional cell.", "The remaining notes are on the crystal's structure and ground state.", "The gap in r²SCAN is typically 20 to 30% too narrow, by our tests."], "values": {"r²SCAN_gap_without_the_coupling_eV": 6.17, "r²SCAN_gap_with_the_coupling_eV": 6.17, "valence_top_at": "near k = (−0.17, 0.33, 0.42)", "conduction_bottom_at": "Γ", "valence_spin_splitting_meV": 0, "conduction_spin_splitting_meV": 0, "conduction_spin_splitting_coefficient_α_eV_Å": "under 0.05"}, "structure": {"cell": {"a": 7.181, "b": 7.519, "c": 7.595, "alpha": 70.97, "beta": 88.08, "gamma": 86.21}, "sites": [["K", "1a", 0, 0, 0], ["K", "1a", 0.0646, 0.4779, 0.4498], ["K", "1a", 0.3642, 0.5411, 0.8853], ["K", "1a", 0.6977, 0.9163, 0.5622], ["H", "1a", 0.2779, 0.156, 0.2572], ["H", "1a", 0.4003, 0.716, 0.1423], ["H", "1a", 0.5431, 0.2034, 0.7495], ["H", "1a", 0.6539, 0.7961, 0.2648], ["H", "1a", 0.7729, 0.3199, 0.198], ["P", "1a", 0.4907, 0.0093, 0.0323], ["S", "1a", 0.1596, 0.9533, 0.5003], ["S", "1a", 0.5641, 0.4569, 0.4256], ["S", "1a", 0.897, 0.5168, 0.9532], ["O", "1a", 0.0128, 0.587, 0.0682], ["O", "1a", 0.0021, 0.4734, 0.8035], ["O", "1a", 0.0523, -0.0111, 0.6528], ["O", "1a", 0.0474, 0.8799, 0.3847], ["O", "1a", 0.2131, 0.1572, 0.3771], ["O", "1a", 0.3332, 0.8402, 0.5579], ["O", "1a", 0.3659, 0.1635, 0.063], ["O", "1a", 0.376, 0.839, 0.0347], ["O", "1a", 0.422, 0.5221, 0.2771], ["O", "1a", 0.4675, 0.3894, 0.6086], ["O", "1a", 0.594, 0.0786, 0.8397], ["O", "1a", 0.6501, 0.9333, 0.1764], ["O", "1a", 0.6803, 0.6161, 0.4177], ["O", "1a", 0.6872, 0.3016, 0.3997], ["O", "1a", 0.7271, 0.6358, 0.893], ["O", "1a", 0.8342, 0.3157, 0.0782]], "relaxed_in": "r²SCAN", "starting_structure": "a calculated one from the Materials Project"}, "ground_state": {"method": "r²SCAN", "program": "dft", "energy_above_hull_meV_per_atom": 0, "magnetic_order": "none"}, "notes_on_the_results": {"notes": ["Without the coupling, neither edge is a threefold level that lies clear of the other bands, so no split-off energy is given.", "Spins at the valence edge: the band's two branches lie within 1 meV of each other. The edge lies 0.197 Å⁻¹ from the zone-boundary point k = (0, 0.5, 0.5), where time reversal makes them meet, and 3.6 meV higher than the band there. That is more than the splitting, so the edge has been moved by something else, and no linear coefficient describes it.", "Spins at the conduction edge: the band's two branches lie within 1 meV of each other. Near Γ they have no splitting that is linear in k, or one with a coefficient under 0.05 eV Å."]}, "run_times": {"this_property": ["r²SCAN+SOC single point with band energies (29 atoms, 24 k-points, with a search for the band edges over many further k-points): 3.0 min on 16 vCPUs (Intel Xeon)."]}}